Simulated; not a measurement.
{"formula": "BaTi3(BO3)4", "space_group": "C2", "property": "relaxed structure and formation energy", "method": {"name": "r²SCAN+U (U = 1.4 eV on Ti)", "program": "dft", "known_error": "On oxides and halides with a U in our tests, it missed measured formation enthalpies by 0.03 eV per atom and volumes by 1% on average. Its competing phases and elements may have used any of our builds. Put on one zero, their energies agreed within 0.13 meV per atom in nine of ten, but about one magnetic run in fifty ended in another state."}, "notes": ["A learned potential took the relaxation's first steps, and DFT finished it. No distortion of lower symmetry was looked for, except any that an order of spins or orbitals brings, so the crystal may be unstable against one.", "The hull is built from a list of measured and predicted phases of these elements, in the same method. Most of those were relaxed by a learned potential and then loosely by DFT, which in a few left the potential's cell as it was.", "The energies of the metals with a U, and of O₂, F₂ and Cl₂, each have a shift that is fitted to measured formation enthalpies.", "A label such as Ti1 counts that element's sites, in the structure's order.", "The formation energy is relative to bcc Ba, Ti's fitted energy, α-rhombohedral B and O₂'s fitted energy.", "Our list of phases has no other structure of this formula, so none was compared.", "Its gap is called direct or indirect in the zone of the magnetic cell, which is twice as large as the crystal's primitive cell and folds its bands.", "In our tests on six oxides and oxyhalides of Ti or V with one d electron, the gap in r²SCAN with a U was 0.1 to 0.7 eV too narrow in three, but about 0.8 too wide in the three whose measured gaps are only 0.1 to 0.2 eV.", "r²SCAN+U can choose the wrong magnetic order, or give one to a crystal that really has none.", "A U can give moments to a compound with one d electron that really has none, as it does the metal SrVO₃, and VO₂, whose ions really pair.", "With a U, an order of the d orbitals can distort a crystal far more than it really does."], "caution": "Some of these results are doubtful; see the notes after them.", "structure": {"cell": {"a": 7.783, "b": 9.63, "c": 6.251, "beta": 112.01}, "sites": [["Ba", "2a", 0, 0, 0], ["Ti", "2a", 0, 0.4415, 0], ["Ti", "4c", 0.2253, 0.7708, 0.5589], ["B", "2b", 0, 0.0514, 0.5], ["B", "2b", 0, 0.4935, 0.5], ["B", "4c", 0.2194, 0.7168, 0.0628], ["O", "2b", 0, 0.6349, 0.5], ["O", "2b", 0, 0.9065, 0.5], ["O", "4c", 0.0603, 0.4209, 0.346], ["O", "4c", 0.104, 0.1196, 0.4014], ["O", "4c", 0.1806, 0.5758, 0.0287], ["O", "4c", 0.1835, 0.7886, 0.224], ["O", "4c", 0.1988, 0.2825, 0.0749]], "relaxed_in": "r²SCAN+U (U = 1.4 eV on Ti)", "before_relaxation": {"source": "a calculated one from the Alexandria database", "space_group": "R32", "cell": {"a": 9.822, "c": 7.9}, "sites": [["Ba", "3a", 0, 0, 0], ["Ti", "9d", 0.557, 0, 0], ["B", "3b", 0, 0, 0.5], ["B", "9e", 0.437, 0, 0.5], ["O", "9e", 0.5804, 0, 0.5], ["O", "9e", 0.8576, 0, 0.5], ["O", "18f", 0.0324, 0.2286, 0.2017]]}}, "values": {"formation_energy_eV_per_atom": -2.994, "energy_above_hull_meV_per_atom": 38, "band_gap_eV": 0.74, "gap_is_direct": true, "least_direct_gap_eV": 0.74, "density_g_per_cm3": 3.95, "volume_Å3_per_atom": 10.86, "magnetic_order": "antiferromagnetic", "kind_of_order_is_decided_in_this_method": false, "net_moment_μB_per_formula_unit": 0.0, "dimensions_of_bonding": 3, "is_polar": true, "nearest_neighbours_Å": {"B–O": 1.33, "Ti–O": 1.87, "Ba–O": 2.58}, "neighbours": {"Ba": "8 O (6 at 2.58 to 2.66 and 2 at 3.08 Å) [4 more O at 3.25 to 3.31 Å]", "Ti1": "6 O (2 at 1.87, 2 at 2.04 and 2 at 2.10 Å) [TiO₆ octahedron, uneven bonds, angles 81 to 96°]", "Ti2": "6 O at 1.92 to 2.14 Å [TiO₆ octahedron, uneven bonds, angles 77 to 98°]", "B1, B2 and B3": "3 O at 1.33 to 1.41 Å", "O1, O2 and O3": "1 B at 1.36 to 1.41 Å and 2 Ti at 2.04 to 2.12 Å", "O4, O5 and O6": "1 B at 1.33 to 1.39 Å, 1 Ti at 1.87 to 2.00 Å (B–O–Ti 138 to 144°) and 1 Ba at 2.58 to 2.66 Å", "O7": "1 B at 1.40 Å, 2 Ti at 2.10 and 2.14 Å and 1 Ba at 3.08 Å"}, "shortest_distances_of_other_pairs_Å": {"Ba–B": 3.15, "Ti–Ti": 3.23, "Ba–Ti": 3.82}, "lowest_mixture_of_other_formulas": [{"formula": "TiBO3", "space_group": "C2/c", "share_of_atoms": 0.5, "formation_energy_eV_per_atom": -2.961, "structure_is_from": "the Materials Project"}, {"formula": "BaTi(BO3)2", "space_group": "R-3", "share_of_atoms": 0.5, "formation_energy_eV_per_atom": -3.104, "structure_is_from": "the Materials Project"}], "energy_above_that_mixture_meV_per_atom": 38}, "notes_on_the_results": {"notes": ["As its structure relaxed, its spins took another pattern, or gathered on other atoms, than in any order that was first compared. In most such crystals with a gap, another of our runs found a state with parallel spins that lay nearly as low, or lower. So its lead over parallel spins may not measure their coupling, and the kind of order isn't decided.", "The crystal's relaxation began in space group R32 with 20 atoms in the primitive cell, and didn't keep that symmetry.", "Through its 8 O, Ba shares edges with 3 Ti and 2 B, and corners with 4 Ti and 4 B. Through its 6 O, Ti1 shares edges with 1 Ba and 2 Ti, and corners with 2 Ba and 6 B. Through its 6 O, Ti2 shares edges with 1 Ba and 2 Ti, and corners with 1 Ba and 6 B. Through its 3 O, B1 shares corners with 2 Ba and 4 Ti. Through its 3 O, B2 shares corners with 6 Ti. Through its 3 O, B3 shares an edge with 1 Ba, and corners with 1 Ba and 4 Ti.", "Against the structure on which the magnetic orders were first compared, the lowest one's relaxation strains the crystal by up to 1.3% and shifts atoms by up to 0.09 Å.", "Occupations of the d shells' natural orbitals, out of 1 for each spin, with U = 1.4 eV on Ti: Ti1, majority 0.29, 0.27, 0.18, 0.15 × 2 and minority 0.28, 0.27, 0.17, 0.15 × 2; Ti2, majority 0.96, 0.23, 0.19, 0.10, 0.09 and minority 0.21, 0.18, 0.09, 0.08, 0.07.", "The electrons with a U may settle in several states, and this is the lowest that a search found in this cell. The orbitals with a U have less symmetry than the starting structure, and the atoms were free to follow."]}, "run_times": {"relaxation_and_ground_state": ["The learned potential PET-MAD, first guess at the structure, which DFT may not use (20 atoms): 10 s on 4 vCPUs (Intel Xeon).", "r²SCAN+U single point, 3 runs (20 atoms): from 21 s to 27 s (both of those: 54 k-points, spin-polarised) on 4 vCPUs (AMD EPYC), summing to 74 s.", "r²SCAN+U single point, 14 runs (spin-polarised): from 14 s (20 atoms, 180 k-points, light settings) to 3.7 min (40 atoms, 256 k-points) on 16 vCPUs (AMD EPYC), summing to 13 min.", "r²SCAN+U search for the lowest filling of the orbitals, 3 runs (spin-polarised, light settings): from 77 s (20 atoms, 3×3×3 k-mesh) to 2.2 min (40 atoms, 9 k-points) on 4 vCPUs (AMD EPYC), summing to 5.6 min.", "r²SCAN+U relaxation, 3 runs (spin-polarised): from 35 s (20 atoms, 176 k-points, 7 steps) to 5.1 min (40 atoms, 96 k-points, 12 steps) on 16 vCPUs (AMD EPYC), summing to 8.8 min.", "r²SCAN+U single point, 14 runs (spin-polarised): from 8 s (20 atoms, 96 k-points, light settings) to 2.0 min (40 atoms, 96 k-points) on 16 vCPUs (AMD EPYC), summing to 8.3 min.", "r²SCAN+U single point, 5 runs: from 20 s to 45 s (both of those: 40 atoms, 12 k-points, spin-polarised, light settings) on 4 vCPUs (AMD EPYC), summing to 2.8 min.", "r²SCAN+U relaxation, 5 runs (spin-polarised): from 28 s (20 atoms, 200 k-points, 2 steps) to 5.4 min (40 atoms, 108 k-points, 18 steps) on 16 vCPUs (AMD EPYC), summing to 11 min.", "r²SCAN+U single point, 4 runs (spin-polarised, light settings): from 41 s (40 atoms, 48 k-points) to 4.4 min (40 atoms, 50 k-points) on 16 vCPUs (AMD EPYC), summing to 7.3 min.", "r²SCAN+U single point with band energies, 2 runs (40 atoms, 256 k-points, spin-polarised): 2.4 min (bands at 38 k-points) and 3.4 min (bands at 104 k-points) on 16 vCPUs (AMD EPYC).", "Together these used 15 vCPU-hours."]}}